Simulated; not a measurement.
{"formula": "BaGeO3", "space_group": "P2_12_12_1", "property": "shifts of the vibrations at Γ with pressure", "method": {"name": "harmonic modes at Γ, from force constants by perturbation theory in r²SCAN, in cells with 2% less and more volume, with the shape and atoms relaxed", "program": "The DFT code, with our own scripts for the modes and their slopes", "known_error": "In our tests on 14 insulators without moments, half of 62 measured slopes, all under 10 cm⁻¹ per GPa, were met within 0.4, and nine in ten within 1.1."}, "notes": ["A Grüneisen parameter is −d ln ν/d ln V, and a slope is that times the frequency over the bulk modulus, both at zero pressure and 0 K.", "Under 50 cm⁻¹ neither a Grüneisen parameter nor a slope counts as a value, since a small error in the forces can change them much.", "In our tests, two codes' Grüneisen parameters differed by up to 0.15 for lines above 170 cm⁻¹, and mostly by up to 0.4 for those from 90 to 150, and none under 90 was compared. For a line near 90 cm⁻¹ that pressure softens fast, they were −5.9 and −4.4.", "Polar modes are taken at their transverse frequencies.", "The remaining notes are on the crystal's structure and ground state.", "A real form can lie above another if it is made at high pressure or temperature. DFT can also misrank two forms, as r²SCAN puts rutile above anatase, and hcp Co above bcc.", "The gap in r²SCAN is typically 20 to 30% too narrow, by our tests."], "values": {"highest_mode_slope_cm-1_per_GPa": 0.7, "highest_mode_gruneisen_parameter": 0.04, "least_gruneisen_parameter_of_modes_from_50_cm-1": 0.04, "modes": [{"frequency_cm-1": 38, "symmetry": "B1", "allowed_in": "Raman and infrared", "gruneisen_parameter": null, "slope_cm-1_per_GPa": null, "kinetic_energy_and_motion": "Ba 47%, Ge 33%, O 20%"}, {"frequency_cm-1": 40, "symmetry": "A", "allowed_in": "Raman", "gruneisen_parameter": null, "slope_cm-1_per_GPa": null, "kinetic_energy_and_motion": "Ba 53%, Ge 30%, O 17%"}, {"frequency_cm-1": 64, "symmetry": "A", "allowed_in": "Raman", "gruneisen_parameter": 1.4, "slope_cm-1_per_GPa": 1.6, "kinetic_energy_and_motion": "Ba 84%"}, {"frequency_cm-1": 64, "symmetry": "B2", "allowed_in": "Raman and infrared", "gruneisen_parameter": 1.3, "slope_cm-1_per_GPa": 1.5, "kinetic_energy_and_motion": "Ba 74%, O 24%"}, {"frequency_cm-1": 71, "symmetry": "B1", "allowed_in": "Raman and infrared", "gruneisen_parameter": 2.1, "slope_cm-1_per_GPa": 2.7, "kinetic_energy_and_motion": "Ba 93%"}, {"frequency_cm-1": 74, "symmetry": "B3", "allowed_in": "Raman and infrared", "gruneisen_parameter": 0.5, "slope_cm-1_per_GPa": 0.7, "kinetic_energy_and_motion": "Ba 75%"}, {"frequency_cm-1": 80, "symmetry": "B2", "allowed_in": "Raman and infrared", "gruneisen_parameter": 1.8, "slope_cm-1_per_GPa": 2.6, "kinetic_energy_and_motion": "Ba 95%"}, {"frequency_cm-1": 88, "symmetry": "A", "allowed_in": "Raman", "gruneisen_parameter": 2.3, "slope_cm-1_per_GPa": 3.6, "kinetic_energy_and_motion": "Ba 83%, O 15%"}, {"frequency_cm-1": 96, "symmetry": "B3", "allowed_in": "Raman and infrared", "gruneisen_parameter": 2.6, "slope_cm-1_per_GPa": 4.5, "kinetic_energy_and_motion": "Ba 62%, Ge 23%, O 16%"}, {"frequency_cm-1": 100, "symmetry": "A", "allowed_in": "Raman", "gruneisen_parameter": 3.7, "slope_cm-1_per_GPa": 6.7, "kinetic_energy_and_motion": "Ba 45%, Ge 32%, O 23%"}, {"frequency_cm-1": 103, "symmetry": "B1", "allowed_in": "Raman and infrared", "gruneisen_parameter": 2.4, "slope_cm-1_per_GPa": 4.5, "kinetic_energy_and_motion": "Ba 40%, O 31%, Ge 29%"}, {"frequency_cm-1": 109, "symmetry": "B2", "allowed_in": "Raman and infrared", "gruneisen_parameter": 0.9, "slope_cm-1_per_GPa": 1.7, "kinetic_energy_and_motion": "Ge 66%, O 27%"}, {"frequency_cm-1": 110, "symmetry": "B3", "allowed_in": "Raman and infrared", "gruneisen_parameter": 2.2, "slope_cm-1_per_GPa": 4.4, "kinetic_energy_and_motion": "Ba 66%, O 19%"}, {"frequency_cm-1": 122, "symmetry": "B2", "allowed_in": "Raman and infrared", "gruneisen_parameter": 2.0, "slope_cm-1_per_GPa": 4.4, "kinetic_energy_and_motion": "Ba 37%, O 36%, Ge 27%"}, {"frequency_cm-1": 129, "symmetry": "B3", "allowed_in": "Raman and infrared", "gruneisen_parameter": 1.1, "slope_cm-1_per_GPa": 2.5, "kinetic_energy_and_motion": "O 49%, Ba 26%, Ge 25%"}, {"frequency_cm-1": 130, "symmetry": "B1", "allowed_in": "Raman and infrared", "gruneisen_parameter": 1.9, "slope_cm-1_per_GPa": 4.6, "kinetic_energy_and_motion": "Ba 58%, O 24%, Ge 18%"}, {"frequency_cm-1": 135, "symmetry": "A", "allowed_in": "Raman", "gruneisen_parameter": 0.7, "slope_cm-1_per_GPa": 1.8, "kinetic_energy_and_motion": "O 45%, Ge 38%, Ba 17%"}, {"frequency_cm-1": 166, "symmetry": "B2", "allowed_in": "Raman and infrared", "gruneisen_parameter": 2.2, "slope_cm-1_per_GPa": 6.7, "kinetic_energy_and_motion": "O 68%, Ba 29%"}, {"frequency_cm-1": 180, "symmetry": "A", "allowed_in": "Raman", "gruneisen_parameter": 1.78, "slope_cm-1_per_GPa": 5.8, "kinetic_energy_and_motion": "O 64%, Ge 30%"}, {"frequency_cm-1": 180, "symmetry": "B1", "allowed_in": "Raman and infrared", "gruneisen_parameter": 1.46, "slope_cm-1_per_GPa": 4.8, "kinetic_energy_and_motion": "O 84%"}, {"frequency_cm-1": 186, "symmetry": "B3", "allowed_in": "Raman and infrared", "gruneisen_parameter": 2.23, "slope_cm-1_per_GPa": 7.5, "kinetic_energy_and_motion": "O 84%"}, {"frequency_cm-1": 191, "symmetry": "A", "allowed_in": "Raman", "gruneisen_parameter": 1.52, "slope_cm-1_per_GPa": 5.3, "kinetic_energy_and_motion": "O 77%, Ge 17%"}, {"frequency_cm-1": 205, "symmetry": "B2", "allowed_in": "Raman and infrared", "gruneisen_parameter": 1.04, "slope_cm-1_per_GPa": 3.9, "kinetic_energy_and_motion": "O 65%, Ge 34%"}, {"frequency_cm-1": 207, "symmetry": "B3", "allowed_in": "Raman and infrared", "gruneisen_parameter": 0.57, "slope_cm-1_per_GPa": 2.1, "kinetic_energy_and_motion": "O 51%, Ge 41%"}, {"frequency_cm-1": 208, "symmetry": "B1", "allowed_in": "Raman and infrared", "gruneisen_parameter": 0.99, "slope_cm-1_per_GPa": 3.7, "kinetic_energy_and_motion": "O 67%, Ge 29%"}, {"frequency_cm-1": 267, "symmetry": "B1", "allowed_in": "Raman and infrared", "gruneisen_parameter": 0.9, "slope_cm-1_per_GPa": 4.4, "kinetic_energy_and_motion": "O 79%, Ge 20%"}, {"frequency_cm-1": 267, "symmetry": "B2", "allowed_in": "Raman and infrared", "gruneisen_parameter": 1.1, "slope_cm-1_per_GPa": 5.3, "kinetic_energy_and_motion": "O 80%, Ge 19%"}, {"frequency_cm-1": 273, "symmetry": "B3", "allowed_in": "Raman and infrared", "gruneisen_parameter": 0.45, "slope_cm-1_per_GPa": 2.2, "kinetic_energy_and_motion": "O 68%, Ge 30%"}, {"frequency_cm-1": 276, "symmetry": "A", "allowed_in": "Raman", "gruneisen_parameter": 0.5, "slope_cm-1_per_GPa": 2.5, "kinetic_energy_and_motion": "O 82%, Ge 15%"}, {"frequency_cm-1": 282, "symmetry": "B3", "allowed_in": "Raman and infrared", "gruneisen_parameter": 0.52, "slope_cm-1_per_GPa": 2.6, "kinetic_energy_and_motion": "O 71%, Ge 29%"}, {"frequency_cm-1": 286, "symmetry": "A", "allowed_in": "Raman", "gruneisen_parameter": 0.6, "slope_cm-1_per_GPa": 3.1, "kinetic_energy_and_motion": "O 69%, Ge 29%"}, {"frequency_cm-1": 299, "symmetry": "B1", "allowed_in": "Raman and infrared", "gruneisen_parameter": 0.7, "slope_cm-1_per_GPa": 3.8, "kinetic_energy_and_motion": "O 88%"}, {"frequency_cm-1": 323, "symmetry": "A", "allowed_in": "Raman", "gruneisen_parameter": 0.73, "slope_cm-1_per_GPa": 4.3, "kinetic_energy_and_motion": "O 83%, Ge 16%"}, {"frequency_cm-1": 325, "symmetry": "B3", "allowed_in": "Raman and infrared", "gruneisen_parameter": 0.79, "slope_cm-1_per_GPa": 4.7, "kinetic_energy_and_motion": "O 88%"}, {"frequency_cm-1": 326, "symmetry": "B2", "allowed_in": "Raman and infrared", "gruneisen_parameter": 0.55, "slope_cm-1_per_GPa": 3.2, "kinetic_energy_and_motion": "O 92%"}, {"frequency_cm-1": 334, "symmetry": "B1", "allowed_in": "Raman and infrared", "gruneisen_parameter": 0.27, "slope_cm-1_per_GPa": 1.6, "kinetic_energy_and_motion": "O 61%, Ge 39%"}, {"frequency_cm-1": 336, "symmetry": "B2", "allowed_in": "Raman and infrared", "gruneisen_parameter": 0.24, "slope_cm-1_per_GPa": 1.4, "kinetic_energy_and_motion": "O 64%, Ge 36%"}, {"frequency_cm-1": 336, "symmetry": "A", "allowed_in": "Raman", "gruneisen_parameter": 0.37, "slope_cm-1_per_GPa": 2.2, "kinetic_energy_and_motion": "O 76%, Ge 23%"}, {"frequency_cm-1": 376, "symmetry": "B3", "allowed_in": "Raman and infrared", "gruneisen_parameter": 0.73, "slope_cm-1_per_GPa": 5.0, "kinetic_energy_and_motion": "O 83%"}, {"frequency_cm-1": 385, "symmetry": "B2", "allowed_in": "Raman and infrared", "gruneisen_parameter": 0.35, "slope_cm-1_per_GPa": 2.4, "kinetic_energy_and_motion": "O 79%, Ge 20%"}, {"frequency_cm-1": 391, "symmetry": "B1", "allowed_in": "Raman and infrared", "gruneisen_parameter": 0.46, "slope_cm-1_per_GPa": 3.3, "kinetic_energy_and_motion": "O 78%, Ge 21%"}, {"frequency_cm-1": 482, "symmetry": "A", "allowed_in": "Raman", "gruneisen_parameter": 0.61, "slope_cm-1_per_GPa": 5.3, "kinetic_energy_and_motion": "O 80%, Ge 20%; stretches Ge–O"}, {"frequency_cm-1": 482, "symmetry": "B3", "allowed_in": "Raman and infrared", "gruneisen_parameter": 0.61, "slope_cm-1_per_GPa": 5.3, "kinetic_energy_and_motion": "O 80%, Ge 20%; stretches Ge–O"}, {"frequency_cm-1": 574, "symmetry": "B1", "allowed_in": "Raman and infrared", "gruneisen_parameter": 0.49, "slope_cm-1_per_GPa": 5.1, "kinetic_energy_and_motion": "O 81%, Ge 19%; stretches Ge–O"}, {"frequency_cm-1": 590, "symmetry": "B2", "allowed_in": "Raman and infrared", "gruneisen_parameter": 0.48, "slope_cm-1_per_GPa": 5.2, "kinetic_energy_and_motion": "O 85%, Ge 15%; stretches Ge–O"}, {"frequency_cm-1": 701, "symmetry": "A", "allowed_in": "Raman", "gruneisen_parameter": 0.04, "slope_cm-1_per_GPa": 0.5, "kinetic_energy_and_motion": "O 94%; stretches Ge–O"}, {"frequency_cm-1": 701, "symmetry": "B3", "allowed_in": "Raman and infrared", "gruneisen_parameter": 0.04, "slope_cm-1_per_GPa": 0.5, "kinetic_energy_and_motion": "O 94%; stretches Ge–O"}, {"frequency_cm-1": 735, "symmetry": "B1", "allowed_in": "Raman and infrared", "gruneisen_parameter": 0.28, "slope_cm-1_per_GPa": 3.7, "kinetic_energy_and_motion": "O 87%; stretches Ge–O"}, {"frequency_cm-1": 762, "symmetry": "B2", "allowed_in": "Raman and infrared", "gruneisen_parameter": 0.43, "slope_cm-1_per_GPa": 6.0, "kinetic_energy_and_motion": "O 84%, Ge 16%; stretches Ge–O"}, {"frequency_cm-1": 778, "symmetry": "A", "allowed_in": "Raman", "gruneisen_parameter": 0.38, "slope_cm-1_per_GPa": 5.3, "kinetic_energy_and_motion": "O 77%, Ge 23%; stretches Ge–O"}, {"frequency_cm-1": 781, "symmetry": "B1", "allowed_in": "Raman and infrared", "gruneisen_parameter": 0.38, "slope_cm-1_per_GPa": 5.4, "kinetic_energy_and_motion": "O 78%, Ge 22%; stretches Ge–O"}, {"frequency_cm-1": 781, "symmetry": "B2", "allowed_in": "Raman and infrared", "gruneisen_parameter": 0.26, "slope_cm-1_per_GPa": 3.7, "kinetic_energy_and_motion": "O 87%; stretches Ge–O"}, {"frequency_cm-1": 786, "symmetry": "B3", "allowed_in": "Raman and infrared", "gruneisen_parameter": 0.44, "slope_cm-1_per_GPa": 6.2, "kinetic_energy_and_motion": "O 85%; stretches Ge–O"}, {"frequency_cm-1": 787, "symmetry": "A", "allowed_in": "Raman", "gruneisen_parameter": 0.35, "slope_cm-1_per_GPa": 4.9, "kinetic_energy_and_motion": "O 91%; stretches Ge–O"}, {"frequency_cm-1": 798, "symmetry": "B1", "allowed_in": "Raman and infrared", "gruneisen_parameter": 0.08, "slope_cm-1_per_GPa": 1.1, "kinetic_energy_and_motion": "O 98%; stretches Ge–O"}, {"frequency_cm-1": 799, "symmetry": "B3", "allowed_in": "Raman and infrared", "gruneisen_parameter": 0.28, "slope_cm-1_per_GPa": 4.0, "kinetic_energy_and_motion": "O 83%, Ge 17%; stretches Ge–O"}, {"frequency_cm-1": 809, "symmetry": "B2", "allowed_in": "Raman and infrared", "gruneisen_parameter": 0.04, "slope_cm-1_per_GPa": 0.7, "kinetic_energy_and_motion": "O 89%; stretches Ge–O"}], "bulk_modulus_GPa": 55, "percent_change_of_axes_for_1_percent_of_volume": {"a": 0.28, "b": 0.27, "c": 0.45}}, "structure": {"cell": {"a": 4.625, "b": 5.735, "c": 12.875}, "sites": [["Ba", "4a", 0.2237, 0.1828, 0.3606], ["Ge", "4a", 0.1742, 0.8074, 0.5762], ["O", "4a", 0.2099, 0.2865, 0.9492], ["O", "4a", 0.2368, 0.1026, 0.5884], ["O", "4a", 0.2443, 0.6156, 0.6757]], "relaxed_in": "r²SCAN", "starting_structure": "a calculated one from the Materials Project"}, "ground_state": {"method": "r²SCAN", "program": "dft", "energy_above_hull_meV_per_atom": 15, "magnetic_order": "none"}, "notes_on_the_results": {"notes": ["A separate calculation of its harmonic spectrum, by frozen waves, found no imaginary mode at its own wavevectors.", "The remaining notes are on the crystal's structure and ground state.", "The crystal lies 15 meV per atom above another structure of this formula, one from OQMD in space group C2/c."]}, "run_times": {"this_property": ["r²SCAN relaxation in a fixed cell, 6 runs (20 atoms, 120 k-points): from 19 s (1 step) to 40 s (5 steps) on 16 vCPUs (AMD EPYC), summing to 2.9 min.", "r²SCAN DFPT Γ-point phonons with their ground state, 3 runs (20 atoms, 24 k-points): 48 to 62 s each on 16 vCPUs (AMD EPYC), summing to 2.7 min.", "Together these used 89 vCPU-minutes."]}}